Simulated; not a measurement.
{"formula": "KVO3", "space_group": "Pbcm", "property": "relaxed structure and ground state", "method": {"name": "PBE+U (U = 2.4 eV on V)", "program": "dft", "in_general": "The crystal is relaxed with density functional theory in a plane-wave PAW code, using PBE+U, with spin. That is PBE, a GGA functional, with Dudarev's U of 2.4 eV on V, 2.8 eV on Cr, 3.9 eV on Mn, 3.5 eV on Fe, 3.32 eV on Co, 6.2 eV on Ni, 4.38 eV on Mo and 6.2 eV on W. DFT starts from a learned potential's guess (PET-MAD or PET-OMat) where that lies near the starting structure, and from the starting structure too where the guess goes far. A few collinear magnetic orders are tried wherever a moment survives, and the relaxation keeps the starting symmetry unless such an order, or an order of the orbitals, lowers it. All this is at 0 K, for perfectly ordered crystals, without zero-point energy, spin–orbit coupling or long-range dispersion forces. Each U acts on the metal's d orbitals, made orthogonal to its neighbours' orbitals. The values are those that Wang et al. use (2021, Sci. Rep. 11, 15496), but we refitted V's, Cr's and Fe's to measured enthalpies, since theirs act on other orbitals and are too strong on these. With a U the d electrons can settle in several states, so the DFT code searches for the lowest within the cell. Where its orbitals have less symmetry than the crystal, the atoms are free to follow.", "caveats": ["The reference energies of O₂, F₂, Cl₂ and each metal with a U, and most values of U, were fitted to measured formation enthalpies, which may have included this crystal's."]}, "values": {"volume_Å3_per_atom": 16.82, "density_g_per_cm3": 2.73, "formation_energy_eV_per_atom": -2.439, "band_gap_eV": 3.1, "least_direct_gap_eV": 3.13, "magnetic_order": "none"}, "structure": {"cell": {"a": 5.374, "b": 10.901, "c": 5.742}, "sites": [["K", "4d", 0.0561, 0.1055, 0.25], ["V", "4d", 0.4844, 0.8384, 0.25], ["O", "4c", 0.4097, 0.25, 0], ["O", "4d", 0.1767, 0.8532, 0.25], ["O", "4d", 0.3791, 0.4735, 0.25]], "relaxed_in": "PBE+U (U = 2.4 eV on V)", "starting_structure": "a measured one from the Crystallography Open Database", "before_relaxation": {"space_group": "Pbcm", "cell": {"a": 5.176, "b": 10.794, "c": 5.68}, "sites": [["K", "4d", 0.0643, 0.1046, 0.25], ["V", "4d", 0.4765, 0.8383, 0.25], ["O", "4c", 0.4112, 0.25, 0], ["O", "4d", 0.1602, 0.8514, 0.25], ["O", "4d", 0.3893, 0.4759, 0.25]]}}, "measured": ["Measured at an unlisted temperature: a = 5.176 Å, b = 10.794 Å and c = 5.680 Å (Hawthorne and Calvo, Journal of Solid State Chemistry 22, 157, 1977; COD 1527491). The relaxed volume is 6.0% larger. In the measured cell, the relaxed fractional coordinates put every atom within 0.09 Å of its measured place."], "notes_on_the_results": {"notes": ["Relaxed KVO₃: space group Pbcm, 20 atoms in the primitive cell, 16.82 Å³ per atom, 2.73 g/cm³", "Neighbours: K has 10 O at 2.75 to 3.46 Å [2 more O at 4.08 Å]. V has 4 O (1 at 1.65, 1 at 1.66 and 2 at 1.82 Å) [VO₄ tetrahedron, uneven bonds, angles 104 to 111°]. O1 has 2 V at 1.82 Å (144° apart) and 2 K at 2.86 Å. O2 has 1 V at 1.66 Å and 4 K (1 at 2.83, 1 at 2.98 and 2 at 3.16 Å). O3 has 1 V at 1.65 Å and 4 K (1 at 2.75, 1 at 3.36 and 2 at 3.46 Å). The shortest V–V distance is 3.46 Å, K–V 3.54 Å and K–K 3.73 Å.", "Formation energy: −2.439 eV per atom, from bcc K (space group Im-3m), V's fitted energy and O₂'s fitted energy.", "Magnetism: no moments survive from a start with parallel spins.", "Occupations of the d shells' natural orbitals, out of 1 for each spin, with U = 2.4 eV on V: V, 0.38, 0.36, 0.32, 0.30, 0.28 in both spins.", "Band gap (PBE+U): 3.10 eV, indirect, from a point near k = (0.5, 0, 0.33) to the zone-boundary point k = (0.5, 0, 0). The least direct gap is 3.13 eV, at the zone-boundary point k = (0.5, 0, 0). Here k is in the reciprocal axes of the conventional cell."]}, "run_times": {"this_calculation": ["PBE+U single point, 2 runs (20 atoms): 13 s (36 k-points, spin-polarised) and 16 s (120 k-points) on 4 vCPUs (AMD EPYC).", "PBE+U relaxation (20 atoms, 36 k-points, 6 steps): 19 s on 4 vCPUs (AMD EPYC).", "PBE+U single point with band energies (20 atoms, 120 k-points, bands at 72 k-points): 28 s on 16 vCPUs (Intel Xeon).", "PBE+U single point with band energies (20 atoms, 120 k-points, bands at 11 k-points): 15 s on 4 vCPUs (AMD EPYC).", "Together these used 12 vCPU-minutes."]}}